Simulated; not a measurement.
{"film": "Rh", "face": "Rh(111)", "precursor": "Rh(CH2CHCH2)(CO)2", "co_reactants": ["H2"], "about": "A calculated cycle of thermal atomic layer deposition (ALD), in growth on one face of the film itself, so it says nothing of nucleation on another material. Its values are calculated, and use a measurement only where they say so. The precursor and the process may never have been tried, and volatility wasn't calculated. * marks an adsorbed species, (g) a gas and (s) a solid. Formulas show which atoms are joined, and no multiple bonds.", "caveat": "In rev-vdW-DF2's tests of this slab with Cl, CO and an adatom, a finer k-mesh than the energies' moved an energy of adsorption by up to 0.01 eV (0.6%), a wider cell (where the site was the same) by 0.04 eV (2.1%), and more held layers by 0.06 eV (3.0%), where the percentages are of those energies' mean size. The clean slab has no moment in rev-vdW-DF2, but r²SCAN+rVV10 has a magnetic state that is 3 meV an atom lower, which isn't used.", "series": ["Thermal ALD on Rh(111) with H2, in which the metal's precursor changes", "Thermal ALD on Rh(111) from Rh(CH2CHCH2)(CO)2, in which the co-reactant changes", "Thermal ALD from Rh(CH2CHCH2)(CO)2 and H2, in which the film or its face changes"], "conditions": "Rh(CH2CHCH2)(CO)2 at 10 Pa for 2 s, then H2 at 100 Pa for 10 s, each followed by 5 s in vacuum.", "method": {"slab": "The slab was cut from the crystal at rev-vdW-DF2's lattice (a = 3.811 Å), and is 6.6 Å thick, with its lowest 50% of atoms held.", "dft": "Plane-wave PAW DFT in our DFT code. Each adsorbed fragment and each step was calculated alone on a slab about 11 to 14 Å wide. Learned potentials proposed poses and paths, and rev-vdW-DF2 gave the structures and the adsorbates' harmonic vibrations. r²SCAN+rVV10, optB88-vdW and RPBE are single points on those. optB88-vdW is close kin to rev-vdW-DF2, so their agreement shows little. RPBE has no dispersion, and can leave a molecule unbound on those structures, which acts as a false barrier to its landing, so its kinetics means little for bulky precursors.", "network": "The steps were listed by rule: the loss of each ligand, the scissions of small fragments, chosen transfers of H and of ligands, and the ways to volatile products. A step outside that list may be faster. A metal complex or silane that any of our cycles doses is taken only in the pose in which it lands, even where a step makes it on the face. Some have a form that is lower by 0.2 to about 2 eV, so such a step can be far too slow. A larger ligand breaks down only by the one or two routes that a rough search with the learned potential PET-MAD found easiest, and takes H in one order. That choice matters: for one Ru precursor, adding other cycles' carbon fragments cut the growth 7 to 600 times, and the precursor's own deposition thousands of times.", "rates": "Harmonic transition-state theory, on the adsorbates' own modes less a saddle's lowest, with those under 50 cm⁻¹ raised to that, and ideal gases with their full entropy. There's no tunnelling, and equivalent paths count once. Diffusion and a molecule's landing in its adsorbed state are assumed to have no barrier. An atom joins or leaves a solid, with no barrier, as a bare adatom. On a flat face a lone one usually lies well above the solid, so the last ligand may leave more easily at a real step or island. A metal atom can also do so with one of the face's O, as at a kink, and in a further run with one halogen. Either can give etching, which may or may not be real. Where DFT's layers of a compound film's own elements, or of Al or Zn, gather into islands, atoms also pass straight between those and the solids, which can speed etching as well as growth, though a step's values are a lone adatom's. Other atoms first have to leave theirs.", "simulation": "Our own mean-field rate equations, with 15 sites a nm² and nothing fitted to measurements, ran from the clean face for up to 100 cycles. Residues can go on building up for thousands, so even a growth that isn't marked as still changing may later fall, or stop. By-products never return, one with a metal, Si or B but no C or H leaves no faster than its vapour pressure in that functional allows (where it isn't also a reactant, and the calculated solids and 100 Pa of O2 can make it up; RPBE's is often many powers of ten above the others', and can give false etching), and the face keeps its structure. In a cycle, residues stay on top and block the face, and a solid that their chemical potentials favour is only noted. The precursor was also run by itself, on the steps that all its cycles on this face share, and once more with its metal's carbides, nitrides, oxides and phosphides free to grow and one atomic layer of the film within reach. Any carbon of its own can also become graphite, with no barrier, in a third such run, and in no other. In those three its own O, and its N except on a nitride, are crowded as its other fragments are. No other solid has a surface of its own, so the model can miss the growth of an oxide that ends a real window. The cycles ended sooner only where they repeated exactly, or were very slow to integrate. Any others are marked as still changing if their deposit varied by over 5% plus 0.005 atoms a nm² in the last 30, unless they swing. A swing's mean can depend on the time steps. Bare foreign adatoms that are under 1e-20 a site name no solid, unless the face also holds islands of them, or bare carbon chains.", "crowding": "A fragment's binding weakens as in DFT's layers of it, or of one with the same two or more atoms other than H, and steeply beyond the densest, which a small cell can make too sharp for a large ligand. Any other, and NH3, is raised by the layer's spreading pressure times its van der Waals footprint, and if it's volatile by at most its binding. Any attraction in DFT's layers is left out, unless single atoms gather into islands. A gas with a calculated vapour pressure counts as volatile above 1e-4 Pa, a sharp switch that can itself start or stop the growth. Only this cycle's own layers lend their curves, so another cycle on this face may crowd the same fragment differently. A molecule that may lie on top of the layer takes almost no room, so one that evaporates slowly can pile up past a layer. A metal complex's saddle is raised as its reactants are, and any other by the mean of its two sides. There are no hydrogen bonds between unlike species, so NH3 and H2O are hindered too much. In 5678 of our rev-vdW-DF2 calculations of a fragment or a saddle in a layer of another, made after this rule was chosen, the mean rise was 0.52 eV, and 0.80 eV by this rule, whose mean error was 0.50 eV (77% of the rises' mean size). 40% of those layers were of O, CO, Cl or F, and 75% on pure metals. A full layer can jam, since a step's products need their whole size in it, which can give a false lack of growth. Growth can be very sensitive to those sizes: making one residue 7% smaller cut one cycle's a hundredfold, and giving fragments that differ only in H their own sizes, in place of one, moved some onsets by over 200 K, in several functionals alike. The model also assumes that H crowds only H, that bare metal atoms crowd only each other, that a co-reactant's own O, N, halogen, Si, B, Al or Zn species crowd only each other (but for O beside a halide or oxide precursor), and that all the rest crowd each other. In DFT's layers those groups do crowd each other. The assumption stands in for a real layer's defects and for reactions on top of it, so the groups' amounts can add up to more than a real face holds. One further run has a single group. Where a layer was calculated in two cells, and its lone fragment binds more strongly in the wider one than in the narrower, that gain is left out, as is any smaller repulsion."}, "checks_against_measurements": ["This model missed our pass mark against published processes (70% of each outcome right, and temperatures within 50 K, better than guessing their median and 75% in order). So did an earlier version, whose cases guided its changes. It ran at its own doses, on flat faces, and is fitted to no case, but wasn't built blind to any. Growth counted, self-limited or not, at any temperature that the paper tried, unless one foreign solid stayed favoured. The figures are rev-vdW-DF2's. Its new cases are too few for a pass. Of 6 processes that grew the metal, it grew it in 3, but all of those are just old cases with one more dose. In 6 that grew an oxide or a nitride, it grew no metal, but nothing else either. For 7 precursors, its temperatures of decomposition were a mean 219 K from the published ones (42% of the absolute temperature; +162 K with its sign), or 120 K (23%; +40 K) if their carbon can become graphite, against 85 K for guessing their median. Many of the published ones are only upper bounds, and one is disputed. On the old cases, which are no test of the changes, it grew the metal in 19 of the 24 that did (RPBE in 4, and rev-vdW-DF2 in 2 if every adsorbate crowds every other), and wrongly in 3 of the 11 that didn't. It was off by 78 K (16%; +58 K) in 18 lowest reported temperatures of growth, against 47 K for guessing, and by 267 K (50%; +255 K) in 8 of decomposition, or 126 K (24%; +37 K) with graphite, against 86 K. Temperatures outside 50 to 650 °C count as those ends, and without graphite 9 of the 15 precursors didn't decompose below 650 °C. Most of the processes that grew the metal burn the ligands of Ru, Rh or Ir, and none confirms the model's growth from a chloride, or of a silicide or an aluminide.", "Against the tabulated enthalpies of 26 whole reactions of 12 precursors (halides, carbonyls and RuO₄), for each molecule of precursor, the mean absolute error was 1.57 eV (47% of the mean size) in rev-vdW-DF2, 1.59 (47%) in r²SCAN+rVV10, 1.94 (57%) in optB88-vdW and 1.76 (52%) in RPBE. Every one was too far uphill in every method, so the methods' spread doesn't show this error. VASP repeated three of them in all but RPBE, and was a further 0.05 to 0.36 eV uphill (2% to 13% of the error). In rev-vdW-DF2, 93 differences between them of over 0.3 eV (5.1 on average) were 15% off, and 95% had the right sign. So rev-vdW-DF2 missed our pass mark (0.5 eV and 15%). For 3 that burn two precursors' ligands, the mean absolute error was 5.53 eV (8.9% of the mean size) in rev-vdW-DF2, 4.46 (7.1%) in r²SCAN+rVV10, 5.67 (9.1%) in optB88-vdW and 4.88 (7.8%) in RPBE. So rev-vdW-DF2 missed our pass mark (the same).", "Against 15 barriers of small molecules on Ru, Rh, Ir and NiAl, derived from measurements (three are those of functionals that match molecular beams, one of them RPBE), the mean absolute error was 0.41 eV (46% of the mean size) in rev-vdW-DF2, 0.50 (55%) in r²SCAN+rVV10, 0.35 (39%) in optB88-vdW and 0.16 (18%) in RPBE. On average rev-vdW-DF2 put the 7 from the gas 0.56 eV (77%) too low, the 5 splittings on the surface 0.29 eV (31%) too low and the 3 recombinations 0.28 eV (22%) too high. In rev-vdW-DF2, 29 differences between them of over 0.2 eV (0.87 on average) were 58% off, and 86% had the right sign. So rev-vdW-DF2 missed our pass mark (0.2 eV and 25%, with differences under 50% off and 85% right in sign). RPBE met it. Trends between faces are barely tested. No measured case had a halogen, a precursor or a large ligand, or was on Mo or a silicide.", "Against 9 binding energies of H, O and small molecules on Ru, Rh and Ir, derived from measurements, the mean absolute error was 0.33 eV (29% of the mean size) in rev-vdW-DF2, 0.49 (43%) in r²SCAN+rVV10, 0.33 (29%) in optB88-vdW and 0.29 (25%) in RPBE. In rev-vdW-DF2, all of them were too strong. RPBE's error is mostly that of NH₃ and two alkanes, which it binds too weakly or not at all. In rev-vdW-DF2, 7 differences between them of over 0.2 eV (0.61 on average) were 25% off, and 100% had the right sign. So rev-vdW-DF2 missed our pass mark (0.2 eV and 25%, with differences under 50% off and 85% right in sign). Trends between faces are barely tested. No measured case had a halogen, a precursor or a large ligand, or was on Mo or a compound."], "this_network": {"fragments": 47, "steps": {"with a saddle": 74}, "layers": 11}, "how_steps_are_given": "Each functional's list is the reaction energy and the barrier (electronic, in eV), and log10 of the rate constant per second at 200, 300 and 400 °C. All are for the bare face, and count from reactants that lie apart, so crowding changes them. A rate is the constant times each reactant's coverage, and a landing's is for one site at its dose's pressure. The bonds and the prefactor are rev-vdW-DF2's, and the prefactor goes with the electronic barrier at 300 °C. The lists of fastest steps rank only scissions, chosen transfers and desorption, and not additions or most other reverse steps, which may be faster.", "cycle": {"simulation": "rev-vdW-DF2's at 200 °C", "outcome": "self-limited growth", "its last cycle's balance for each Rh atom, to two figures, without traces but with side reactions, which an endless supply of gas can make huge": "Rh(CH2CHCH2)(CO)2(g) + 1.9 H2(g) → Rh(s) + 0.46 CH3CHCH2(g) + 0.084 C2H2(g) + 2 CO(g) + 1.4 CH4(g)", "route": "One closed route along that cycle's net flows, for one unit of Rh. Others run beside it, so its net reaction needn't be the balance.", "net": {"reaction": "Rh(CH2CHCH2)(CO)2(g) + 1/2 H2(g) → Rh(s) + CH3CHCH2(g) + 2 CO(g)", "electronic energy, and free energy at 200, 300 and 400 °C with each gas at 1 bar, in eV": {"rev-vdW-DF2": [0.66, -0.41, -0.63, -0.84], "r²SCAN+rVV10": [0.69, -0.37, -0.59, -0.81], "optB88-vdW": [0.62, -0.44, -0.66, -0.88], "RPBE": [0.76, -0.31, -0.53, -0.74]}, "agreement": "The functionals agree on the sign at 300 °C, where they differ by up to 0.13 eV, or 22% of its mean size.", "by_other_methods": {"about": "Enthalpy at 298 K, partly from measurement. The gases and the solid's free atoms are in each method, in Gaussians, with rev-vdW-DF2's vibrations. The atoms condense by their elements' measured enthalpies of sublimation (CRC Handbook, 2000), and a compound forms from its elements in rev-vdW-DF2. It has no spin–orbit coupling, whose lowering of a heavy atom would put deposition further downhill. No rate or simulation uses it. Against the tabulated enthalpies of 12 reductions of gaseous halides and oxides by H₂, the mean absolute error was 0.46 eV (20% of the mean size) in ωB97M-V, 0.55 (23%) in ωB97M(2) and 0.35 (15%) in CCSD(T). So ωB97M-V missed our pass mark (0.5 eV and 15%). On the 26 reactions by which the slabs' methods were checked, the mean absolute error was 0.72 eV (21% of the mean size) in ωB97M-V, 0.85 (25%) in ωB97M(2) and 0.32 (9.4%) in CCSD(T). On the 3 that burn ligands, the mean absolute error was 1.68 eV (2.7% of the mean size) in ωB97M-V, 1.68 (2.7%) in ωB97M(2) and 0.32 (2.1%) in CCSD(T) (on the 1 that gave a value). No scored case had Rh or Ir.", "enthalpy_at_25_°C_eV": {"CCSD(T)": -0.06, "ωB97M-V": -0.48, "ωB97M(2)": 0.17}}}, "doses": [{"dose": "Rh(CH2CHCH2)(CO)2", "sum": "Rh(CH2CHCH2)(CO)2(g) → Rh(s) + CCHC* + 2 CO(g) + 2 H2(g)", "steps": [{"step": "Rh(CH2CHCH2)(CO)2(g) → Rh(CH2CHCH2)(CO)2*", "rev-vdW-DF2": [-3.27, 0.0, 3.8, 3.7, 3.7], "r²SCAN+rVV10": [-3.78, 0.0, 3.8, 3.7, 3.7], "optB88-vdW": [-3.25, 0.0, 3.8, 3.7, 3.7], "RPBE": [-1.63, 0.0, 3.8, 3.7, 3.7]}, {"step": "Rh(CH2CHCH2)(CO)2* → Rh(CH2CHCH)(CO)2* + H*", "rev-vdW-DF2": [-0.18, 0.69, 6.8, 7.7, 8.4], "r²SCAN+rVV10": [-0.32, 0.57, 8.0, 8.7, 9.3], "optB88-vdW": [-0.02, 0.89, 4.6, 5.9, 6.8], "RPBE": [0.27, 1.21, 1.2, 3.1, 4.5], "bonds_at_the_saddle": "C–H 1.56 Å", "log10_prefactor": 13.8}, {"step": "Rh(CH2CHCH)(CO)2* → Rh(CO)2* + CH2CHCH*", "note": "Its top is the highest of several saddles.", "rev-vdW-DF2": [0.06, 7.0, 8.2, 9.0], "r²SCAN+rVV10": [0.01, 0.66, 6.9, 8.0, 8.8], "optB88-vdW": [0.12, 0.65, 6.9, 8.1, 8.9], "RPBE": [0.15, 0.61, 7.3, 8.4, 9.2], "bonds_at_the_saddle": "Rh–C 3.49 Å", "log10_prefactor": 13.8}, {"step": "Rh(CO)2* → Rh(CO)* + CO*", "rev-vdW-DF2": [0.16, 0.29, 10.0, 10.6, 11.0], "r²SCAN+rVV10": [0.25, 0.35, 9.4, 10.1, 10.5], "optB88-vdW": [0.13, 0.24, 10.6, 11.0, 11.4], "RPBE": [0.0, 0.12, 11.8, 12.0, 12.2], "bonds_at_the_saddle": "Rh–O 3.14 Å", "log10_prefactor": 13.1}, {"step": "CH2CHCH* → CH2CHC* + H*", "rev-vdW-DF2": [-0.22, 0.32, 10.7, 11.1, 11.4], "r²SCAN+rVV10": [-0.28, 0.3, 10.9, 11.3, 11.5], "optB88-vdW": [-0.15, 0.4, 9.9, 10.4, 10.8], "RPBE": [-0.17, 0.38, 10.1, 10.6, 11.0], "bonds_at_the_saddle": "C–H 1.57 Å", "log10_prefactor": 13.9}, {"step": "CH2CHC* → CHCHC* + H*", "rev-vdW-DF2": [0.02, 0.55, 8.4, 9.2, 9.8], "r²SCAN+rVV10": [-0.09, 0.49, 9.1, 9.8, 10.3], "optB88-vdW": [0.13, 0.66, 7.2, 8.2, 9.0], "RPBE": [0.15, 0.68, 7.0, 8.1, 8.9], "bonds_at_the_saddle": "C–H 1.58 Å", "log10_prefactor": 14.1}, {"step": "CHCHC* → CCHC* + H*", "rev-vdW-DF2": [0.23, 0.75, 6.4, 7.6, 8.4], "r²SCAN+rVV10": [0.19, 0.75, 6.4, 7.6, 8.4], "optB88-vdW": [0.32, 0.84, 5.5, 6.8, 7.8], "RPBE": [0.29, 0.81, 5.8, 7.1, 8.0], "bonds_at_the_saddle": "C–H 1.63 Å", "log10_prefactor": 14.2}, {"step": "Rh(CO)* → Rh* + CO*", "rev-vdW-DF2": [0.14, 0.35, 9.2, 9.9, 10.3], "r²SCAN+rVV10": [0.17, 0.31, 9.6, 10.2, 10.6], "optB88-vdW": [0.18, 0.34, 9.3, 9.9, 10.4], "RPBE": [0.25, 0.42, 8.5, 9.3, 9.8], "bonds_at_the_saddle": "Rh–C 2.54 Å", "log10_prefactor": 12.9}, {"step": "CO* → CO(g)", "times": "2", "rev-vdW-DF2": [2.1, 2.1, -5.7, -1.9, 0.7], "r²SCAN+rVV10": [2.3, 2.3, -7.8, -3.7, -0.8], "optB88-vdW": [2.0, 2.0, -4.6, -1.0, 1.5], "RPBE": [1.58, 1.58, -0.2, 2.7, 4.6], "log10_prefactor": 16.6}, {"step": "2 H* → H2*, with no saddle by assumption", "times": "2", "note": "Many starts of H2* fell apart as they relaxed on the learned potential PET-MAD, so the simulation lets it split and rejoin with no saddle, beside any path that has one. DFT didn't test that.", "reaction_energy_eV": {"rev-vdW-DF2": 0.57, "r²SCAN+rVV10": 0.62, "optB88-vdW": 0.53, "RPBE": 0.53}}, {"step": "H2* → H2(g)", "times": "2", "rev-vdW-DF2": [0.47, 0.47, 9.4, 10.2, 10.7], "r²SCAN+rVV10": [0.65, 0.65, 7.4, 8.6, 9.3], "optB88-vdW": [0.39, 0.39, 10.3, 10.9, 11.3], "RPBE": [0.22, 0.22, 12.0, 12.3, 12.6], "log10_prefactor": 14.3}, {"step": "Rh* → Rh(s)", "reaction_energy_eV": {"rev-vdW-DF2": -1.55, "r²SCAN+rVV10": -1.62, "optB88-vdW": -1.47, "RPBE": -1.36}}]}, {"dose": "H2", "sum": "CCHC* + 5/2 H2(g) → CH3CHCH2(g)", "steps": [{"step": "H2(g) → H2*", "times": "5/2", "rev-vdW-DF2": [-0.47, 0.0, 5.8, 5.7, 5.7], "r²SCAN+rVV10": [-0.65, 0.0, 5.8, 5.7, 5.7], "optB88-vdW": [-0.39, 0.0, 5.8, 5.7, 5.7], "RPBE": [-0.22, 0.0, 5.8, 5.7, 5.7]}, {"step": "H2* → 2 H*, with no saddle by assumption", "times": "5/2", "note": "Many starts of H2* fell apart as they relaxed on the learned potential PET-MAD, so the simulation lets it split and rejoin with no saddle, beside any path that has one. DFT didn't test that.", "reaction_energy_eV": {"rev-vdW-DF2": -0.57, "r²SCAN+rVV10": -0.62, "optB88-vdW": -0.53, "RPBE": -0.53}}, {"step": "CCHC* + H* → CHCHC*", "rev-vdW-DF2": [-0.23, 0.52, 7.6, 8.6, 9.3], "r²SCAN+rVV10": [-0.19, 0.57, 7.2, 8.2, 9.0], "optB88-vdW": [-0.32, 0.52, 7.6, 8.6, 9.3], "RPBE": [-0.29, 0.52, 7.6, 8.6, 9.3], "bonds_at_the_saddle": "C–H 1.63 Å", "log10_prefactor": 13.2}, {"step": "CHCHC* + H* → CH2CHC*", "rev-vdW-DF2": [-0.02, 0.53, 7.3, 8.4, 9.1], "r²SCAN+rVV10": [0.09, 0.58, 6.8, 8.0, 8.8], "optB88-vdW": [-0.13, 0.54, 7.3, 8.3, 9.1], "RPBE": [-0.15, 0.53, 7.4, 8.4, 9.1], "bonds_at_the_saddle": "C–H 1.58 Å", "log10_prefactor": 13.1}, {"step": "CH2CHC* + H* → CH2CHCH*", "rev-vdW-DF2": [0.22, 0.54, 7.4, 8.4, 9.2], "r²SCAN+rVV10": [0.28, 0.59, 7.0, 8.1, 8.9], "optB88-vdW": [0.15, 0.55, 7.4, 8.4, 9.2], "RPBE": [0.17, 0.55, 7.4, 8.4, 9.2], "bonds_at_the_saddle": "C–H 1.57 Å", "log10_prefactor": 13.2}, {"step": "CH2CHCH* + H* → CH2CHCH2*", "rev-vdW-DF2": [-0.06, 0.48, 7.8, 8.8, 9.4], "r²SCAN+rVV10": [0.0, 0.51, 7.5, 8.5, 9.2], "optB88-vdW": [-0.17, 0.48, 7.8, 8.7, 9.4], "RPBE": [-0.19, 0.49, 7.7, 8.6, 9.3], "bonds_at_the_saddle": "C–H 1.60 Å", "log10_prefactor": 13.0}, {"step": "CH2CHCH2* + H* → CH3CHCH2*", "rev-vdW-DF2": [0.39, 0.74, 5.0, 6.4, 7.4], "r²SCAN+rVV10": [0.47, 0.8, 4.3, 5.8, 6.9], "optB88-vdW": [0.31, 0.75, 4.8, 6.3, 7.3], "RPBE": [0.19, 0.69, 5.4, 6.8, 7.7], "bonds_at_the_saddle": "C–H 1.34 Å", "log10_prefactor": 12.9}, {"step": "CH3CHCH2* → CH3CHCH2(g)", "rev-vdW-DF2": [1.27, 1.27, 4.0, 6.2, 7.7], "r²SCAN+rVV10": [1.54, 1.54, 1.1, 3.8, 5.7], "optB88-vdW": [1.26, 1.26, 4.1, 6.3, 7.8], "RPBE": [0.29, 0.29, 13.0, 13.1, 13.1], "log10_prefactor": 17.4}]}]}, "competing_reactions": {"fastest_steps_of_each_reactant_and_ligand": {"Rh(CH2CHCH2)(CO)2*": [{"step": "Rh(CH2CHCH2)(CO)2* → Rh(CH2CHCH2)(CO)* + CO*", "rev-vdW-DF2": [-0.11, 0.25, 10.7, 11.1, 11.5], "r²SCAN+rVV10": [-0.1, 0.24, 10.8, 11.3, 11.6], "optB88-vdW": [-0.07, 0.26, 10.6, 11.1, 11.4], "RPBE": [-0.14, 0.22, 11.1, 11.5, 11.7], "bonds_at_the_saddle": "Rh–C 2.76 Å", "log10_prefactor": 13.4}, {"step": "Rh(CH2CHCH2)(CO)2* → Rh(CO)2* + CH2CHCH2*", "note": "Its top is the highest of several saddles.", "rev-vdW-DF2": [-0.18, 0.53, 7.6, 8.4, 9.0], "r²SCAN+rVV10": [-0.3, 0.5, 7.9, 8.7, 9.2], "optB88-vdW": [-0.08, 0.61, 6.8, 7.8, 8.4], "RPBE": [0.23, 0.93, 3.4, 4.9, 6.0], "bonds_at_the_saddle": "Rh–C 2.20 Å", "log10_prefactor": 13.1}, {"step": "Rh(CH2CHCH2)(CO)2* → Rh(CH2CHCH)(CO)2* + H*", "values": "as above"}, {"step": "Rh(CH2CHCH2)(CO)2* → Rh(CH2CHCH2)(CO)2(g)", "rev-vdW-DF2": [3.27, 3.27, -15.7, -9.8, -5.7], "r²SCAN+rVV10": [3.78, 3.78, -21.2, -14.3, -9.5], "optB88-vdW": [3.25, 3.25, -15.5, -9.7, -5.5], "RPBE": [1.63, 1.63, 1.7, 4.6, 6.6], "log10_prefactor": 18.9}], "H2*": [{"step": "H2* → 2 H*", "rev-vdW-DF2": [-0.57, 0.02, 13.0, 13.1, 13.1], "r²SCAN+rVV10": [-0.62, 0.01, 13.0, 13.1, 13.1], "optB88-vdW": [-0.53, 0.04, 13.0, 13.1, 13.1], "RPBE": [-0.53, 0.03, 13.0, 13.1, 13.1], "bonds_at_the_saddle": "H–H 1.17 Å", "log10_prefactor": 13.3}, {"step": "H2* → H2(g)", "values": "as above"}], "CH2CHCH2*": [{"step": "CH2CHCH2* → CH2CHCH* + H*", "rev-vdW-DF2": [0.06, 0.53, 8.2, 9.0, 9.5], "r²SCAN+rVV10": [0.0, 0.5, 8.6, 9.3, 9.8], "optB88-vdW": [0.17, 0.66, 6.9, 7.9, 8.6], "RPBE": [0.19, 0.68, 6.7, 7.7, 8.4], "bonds_at_the_saddle": "C–H 1.60 Å", "log10_prefactor": 13.7}], "CO*": [{"step": "CO* → CO(g)", "values": "as above"}, {"step": "CO* → C* + O*", "rev-vdW-DF2": [0.96, 2.8, -16.9, -11.8, -8.2], "r²SCAN+rVV10": [0.79, 2.83, -17.2, -12.1, -8.4], "optB88-vdW": [1.0, 2.84, -17.4, -12.2, -8.5], "RPBE": [1.24, 3.04, -19.5, -13.9, -10.0], "bonds_at_the_saddle": "C–O 1.86 Å", "log10_prefactor": 12.8}]}, "the_precursor_alone": {"about": "One dose and purge of the precursor on the clean face at 400 °C, in rev-vdW-DF2's simulation.", "gases_given_off_less_taken_up_per_nm2": {"CO(g)": 610, "C2H2(g)": 450, "H2(g)": 310, "Rh(CH2CHCH2)(CO)2(g)": -300, "CH3CHCH2(g)": 0.23}, "left_on_each_nm2": {"CCHC*": 3.6, "C2*": 0.52, "C*": 0.12}, "one_of_its_routes": "Rh(CH2CHCH2)(CO)2(g) → Rh(s) + 3/2 C2H2(g) + 2 CO(g) + H2(g)", "steps": [{"step": "Rh(CH2CHCH2)(CO)2(g) → Rh(CH2CHCH2)(CO)2*", "values": "as above"}, {"step": "Rh(CH2CHCH2)(CO)2* → Rh(CH2CHCH2)(CO)* + CO*", "values": "as above"}, {"step": "Rh(CH2CHCH2)(CO)* → Rh(CH2CHCH2)* + CO*", "rev-vdW-DF2": [0.08, 0.19, 10.6, 11.0, 11.2], "r²SCAN+rVV10": [0.12, 0.2, 10.5, 10.9, 11.1], "optB88-vdW": [0.13, 0.2, 10.5, 10.9, 11.1], "RPBE": [0.06, 0.21, 10.4, 10.8, 11.1], "bonds_at_the_saddle": "Rh–O 3.15 Å", "log10_prefactor": 12.6}, {"step": "Rh(CH2CHCH2)* → Rh* + CH2CHCH2*", "rev-vdW-DF2": [0.16, 0.38, 8.5, 9.1, 9.5], "r²SCAN+rVV10": [0.1, 0.34, 9.0, 9.5, 9.8], "optB88-vdW": [0.17, 0.41, 8.1, 8.8, 9.2], "RPBE": [0.56, 0.82, 3.8, 5.2, 6.2], "bonds_at_the_saddle": "Rh–C 2.18 Å", "log10_prefactor": 12.4}, {"step": "CH2CHCH2* → CH2CHCH* + H*", "values": "as above"}, {"step": "CH2CHCH* → CH2CHC* + H*", "values": "as above"}, {"step": "CH2CHC* → CHCHC* + H*", "values": "as above"}, {"step": "CHCHC* → CCHC* + H*", "values": "as above"}, {"step": "CCHC* → CHC* + C*", "rev-vdW-DF2": [-0.02, 1.13, 2.1, 4.2, 5.6], "r²SCAN+rVV10": [-0.18, 1.13, 2.2, 4.2, 5.6], "optB88-vdW": [0.04, 1.13, 2.2, 4.2, 5.6], "RPBE": [0.07, 1.18, 1.6, 3.7, 5.2], "bonds_at_the_saddle": "C–C 2.15 Å", "log10_prefactor": 14.1}, {"step": "CHC* + H* → C2H2*", "rev-vdW-DF2": [-0.27, 0.7, 6.0, 7.3, 8.3], "r²SCAN+rVV10": [-0.17, 0.75, 5.4, 6.8, 7.8], "optB88-vdW": [-0.4, 0.7, 6.0, 7.3, 8.3], "RPBE": [-0.39, 0.7, 6.0, 7.3, 8.2], "bonds_at_the_saddle": "C–H 1.61 Å", "log10_prefactor": 13.5}, {"step": "CO* → CO(g)", "times": "2", "values": "as above"}, {"step": "C* + H* → CH*", "rev-vdW-DF2": [-0.28, 0.74, 5.5, 6.9, 7.8], "r²SCAN+rVV10": [-0.17, 0.82, 4.7, 6.2, 7.3], "optB88-vdW": [-0.35, 0.74, 5.5, 6.9, 7.9], "RPBE": [-0.37, 0.73, 5.6, 7.0, 8.0], "bonds_at_the_saddle": "C–H 1.61 Å", "log10_prefactor": 13.4}, {"step": "2 CH* → C2H2*", "times": "1/2", "rev-vdW-DF2": [0.46, 1.14, 0.6, 2.8, 4.3], "r²SCAN+rVV10": [0.57, 1.21, -0.1, 2.1, 3.7], "optB88-vdW": [0.4, 1.13, 0.7, 2.9, 4.4], "RPBE": [0.4, 1.13, 0.8, 2.9, 4.4], "bonds_at_the_saddle": "C–C 2.31 Å", "log10_prefactor": 12.8}, {"step": "C2H2* → C2H2(g)", "times": "3/2", "rev-vdW-DF2": [2.86, 2.86, -13.0, -7.8, -4.2], "r²SCAN+rVV10": [3.15, 3.15, -16.1, -10.4, -6.4], "optB88-vdW": [2.71, 2.71, -11.5, -6.6, -3.1], "RPBE": [2.1, 2.1, -5.0, -1.2, 1.5], "log10_prefactor": 17.3}, {"step": "2 H* → H2*, with no saddle by assumption", "values": "as above"}, {"step": "H2* → H2(g)", "values": "as above"}, {"step": "Rh* → Rh(s)", "values": "as above"}]}, "by_thermodynamics": {"about": "Each reactant's most favourable overall reaction by itself or with the film, whatever its rate, among the calculated solids and this network's gases, by rev-vdW-DF2's free energy at 300 °C.", "Rh(CH2CHCH2)(CO)2": {"reaction": "Rh(CH2CHCH2)(CO)2(g) → Rh(s) + 11/4 C(s) + CO2(g) + 5/4 CH4(g)", "electronic energy, and free energy at 200, 300 and 400 °C with each gas at 1 bar, in eV": {"rev-vdW-DF2": [-2.98, -3.39, -3.47, -3.55], "r²SCAN+rVV10": [-3.1, -3.51, -3.59, -3.67], "optB88-vdW": [-2.92, -3.33, -3.41, -3.49], "RPBE": [-2.18, -2.58, -2.67, -2.74]}, "agreement": "The functionals agree on the sign at 300 °C, where they differ by up to 0.92 eV, or 28% of its mean size."}, "H2": "none"}, "decomposition_in_the_gas": {"method": "Single points in Gaussian bases in our DFT code, on PBE0-D3(BJ) structures, for the single steps that a search with the learned potential OrbMol-v2 found likeliest. Saddles have transition-state theory's rates, and bonds that break without one a ceiling, from rejoining at every collision. The rates are for 10 Pa of the vapour in 100 Pa of N2, and are forward ones alone, so less is lost where the products rejoin. Surfaces, chains and routes of several steps aren't counted, and can be far faster. Against 5 measured rates of silanes' and aluminium alkyls' eliminations at high pressure, the rates were off by a mean factor of 18.1 in ωB97M-V, 19.8 in PBE0-D3(BJ) and 86.0 in r²SCAN-D4. As free-energy barriers, in ωB97M-V, 8 differences between them of over 0.2 eV (0.68 on average) were 29% off, and 100% had the right sign. So ωB97M-V missed our pass mark (tenfold, with differences under 50% off and 85% right in sign). No transition metal's rate was checked, nor the slowing at low pressure. These rates aren't in the simulation.", "Rh(CH2CHCH2)(CO)2": {"fastest_at_400_°C": "Rh(CH2CHCH2)(CO)2 → Rh(CH2CHCH2)(CO) + CO", "log10 of a ceiling on the calculated channels' forward rate per second at 200, 300 and 400 °C": {"ωB97M-V": [-1.3, 1.8, 3.7], "PBE0-D3(BJ)": [-3.8, 0.0, 2.5], "r²SCAN-D4": [-5.3, -1.3, 1.5], "ωB97M(2)": [-3.3, 0.4, 2.8], "CCSD(T)": [-2.2, 1.2, 3.3]}}, "H2": {"fastest_at_400_°C": "H2 → 2 H", "log10 of a ceiling on the calculated channels' forward rate per second at 200, 300 and 400 °C": {"ωB97M-V": [-39.8, -31.6, -25.8], "PBE0-D3(BJ)": [-38.0, -30.1, -24.5], "r²SCAN-D4": [-39.4, -31.3, -25.6], "ωB97M(2)": [-39.8, -31.6, -25.8], "CCSD(T)": [-40.2, -31.9, -26.1]}}}}, "simulated_growth": {"about": "Simulated every 25 °C. Growth is the metal's atoms a nm² in the last cycle, and counts from 0.15. It's unlimited, as in chemical vapour deposition, if it's over 30 or if a dose of the precursor by itself still deposits over a quarter as much after 200 to 1,900 s of it, on the shared steps, which lack any traps or routes that this cycle's add. That deposit may then still be changing, by tenfold or more. What one reactant deposits otherwise is named at about that share, and etching is a net loss of the metal. Such rates assume an endless supply of gas. Self-limited growth needn't be saturated, since the cycle may clear the residues that stop a reactant by itself. A window is where growth is self-limited, the metal's share of the deposit is within 9 at.% of the film's, the precursor doesn't go on depositing with its residues, and no foreign solid is named. One is named only if it's favoured at the end of every dose (in unlimited growth, of the precursor's), among the elements and the incomplete set of compounds, nearly all binary, that were calculated. The face also has to hold over one atom a nm² of each of its foreign elements, even if only in whole ligands, so a solid may be favoured within a window too. Of several, the one that gains most for each of its atoms is named, though another may be more stable. All four functionals put every checked deposition from a halide, a carbonyl or RuO4 too far uphill, by about half of its enthalpy's mean size, so a lack of growth, or etching, may be false even where they agree.", "doubt": "The precursor's carbon has no sink in the model's main runs, so any that stays shuts the face, and limits the growth by assumption. A lack of deposition by the precursor alone, or a window's upper end, is therefore no sign that it's stable. In the other limit, if its carbon can also become graphite with no barrier, which may be too easy, the precursor alone first goes on depositing at 200 °C in rev-vdW-DF2. Only bare C atoms and chains become graphite, so any other fragments can jam the face, and delay that by over 100 K.", "rev-vdW-DF2": {"°C": [100, 150, 200, 250, 300, 350, 400], "Rh in a cycle": [0.34, 3.3, 3.9, 5.2, 17, 81, 300], "Rh from the precursor alone, with no sink for its carbon": [0, 0, 0.053, 1.2, 13, 77, 300], "Rh from the precursor alone, if its residues can form solids, and its carbon graphite, with no barrier": [0, 0, 4.1, 6.1, 40, 430, 3400], "C left in broken ligands by its first dose": [7.2, 12, 12, 12, 12, 12, 12], "at_75_°C_where_the_cycles_give_no_growth": {"left_on_each_nm2": {"CO*": 12, "H*": 0.99}, "most_limiting_step": "CO* → CO(g), in the dose and purge of Rh(CH2CHCH2)(CO)2. Its barrier on the bare face is 2.10 eV. Made ten times faster both ways, it raises the growth a few cycles later from 0.04 to 0.24, the most of 8 tried that pile up no residue. Over the last 20 of 200 more cycles the mean growth is 0.24 with that haste, and 0.04 without."}}, "r²SCAN+rVV10": {"outcomes": {"50 to 100 °C": "no growth of Rh", "125 to 250 °C": "self-limited growth", "275 to 650 °C": "unlimited growth, with solid C favoured"}, "°C": [100, 150, 200, 250, 300, 350, 400], "Rh in a cycle": [0.044, 1.4, 4.2, 4.6, 10, 51, 220], "Rh from the precursor alone, with no sink for its carbon": [0.009, 0, 0.043, 0.53, 6.2, 46, 220], "Rh from the precursor alone, if its residues can form solids, and its carbon graphite, with no barrier": [0.009, 0, 0.085, 5.0, 18, 170, 1400], "C left in broken ligands by its first dose": [7.1, 7.9, 12, 12, 12, 12, 12], "at_100_°C_where_the_cycles_give_no_growth": {"left_on_each_nm2": {"CO*": 12, "H*": 7.6}, "most_limiting_step": "CO* → CO(g), in the dose and purge of Rh(CH2CHCH2)(CO)2. Its barrier on the bare face is 2.30 eV. Made ten times faster both ways, it raises the growth a few cycles later from 0.044 to 0.24, the most of 8 tried that pile up no residue. Over the last 20 of 200 more cycles the mean growth is 0.24 with that haste, and 0.044 without."}}, "optB88-vdW": {"outcomes": {"50 °C": "no growth of Rh", "75 to 100 °C": "self-limited growth", "125 to 150 °C": "self-limited growth, with solid C favoured", "175 to 225 °C": "self-limited growth", "250 to 650 °C": "unlimited growth, with solid C favoured"}, "°C": [100, 150, 200, 250, 300, 350, 400], "Rh in a cycle": [0.92, 3.6, 4.2, 8.7, 73, 610, 3100], "Rh from the precursor alone, with no sink for its carbon": [0, 0.0088, 0.18, 4.6, 69, 610, 3100], "Rh from the precursor alone, if its residues can form solids, and its carbon graphite, with no barrier": [0, 0.0099, 4.2, 9.3, 90, 940, 6900], "C left in broken ligands by its first dose": [7.5, 12, 12, 12, 12, 12, 12], "at_50_°C_where_the_cycles_give_no_growth": {"left_on_each_nm2": {"CO*": 12, "H*": 0.26}, "most_limiting_step": "CO* → CO(g), in the dose and purge of Rh(CH2CHCH2)(CO)2. Its barrier on the bare face is 2.00 eV. Made ten times faster both ways, it raises the growth a few cycles later from 0.028 to 0.16, the most of 8 tried that pile up no residue. Over the last 20 of 200 more cycles the mean growth is 0.16 with that haste, and 0.028 without."}}, "RPBE": {"outcomes": {"50 °C": "no growth of Rh", "75 to 125 °C": "self-limited growth, with solid C favoured", "150 °C": "self-limited growth", "175 to 200 °C": "self-limited growth, with solid C favoured", "225 to 650 °C": "unlimited growth, with solid C favoured"}, "°C": [100, 150, 200, 250, 300, 350, 400], "Rh in a cycle": [2.2, 3.2, 3.9, 12, 67, 180, 360], "Rh from the precursor alone, with no sink for its carbon": [0, 0.015, 0.54, 9.2, 64, 180, 360], "Rh from the precursor alone, if its residues can form solids, and its carbon graphite, with no barrier": [0, 0.043, 4.3, 22, 390, 9000, 140000], "C left in broken ligands by its first dose": [8.1, 10, 10, 9.8, 8.8, 7.5, 6.5], "at_50_°C_where_the_cycles_give_no_growth": {"left_on_each_nm2": {"CO*": 7.5}, "most_limiting_step": "CO* → CO(g), in the dose and purge of Rh(CH2CHCH2)(CO)2. Its barrier on the bare face is 1.58 eV. Made ten times faster both ways, it raises the growth a few cycles later from 0.065 to 0.34, the most of 8 tried that pile up no residue. Over the last 20 of 200 more cycles the mean growth is 0.34 with that haste, and 0.065 without."}}, "rev-vdW-DF2, if every adsorbate crowds every other": {"50 to 75 °C": "no growth of Rh", "100 to 225 °C": "self-limited growth", "250 to 650 °C": "unlimited growth, with solid C favoured"}}, "one_simulated_cycle": {"about": "Cycle 4 of rev-vdW-DF2's simulation at 200 °C, on each nm². Only the largest amounts are given.", "doses": [{"dose": "Rh(CH2CHCH2)(CO)2", "gases_given_off_less_taken_up": {"CO(g)": 7.9, "H2(g)": 7.3, "Rh(CH2CHCH2)(CO)2(g)": -3.9, "C2H2(g)": 0.33}, "left_after_its_purge": {"CCHC*": 3.9, "CH3C*": 0.092}}, {"dose": "H2", "gases_given_off_less_taken_up": {"H2(g)": -15, "CH4(g)": 5.7, "CH3CHCH2(g)": 1.8}, "left_after_its_purge": {"C*": 0.93}}]}, "simulated_window_up_to_400_°C": {"rev-vdW-DF2": "100 to 125 and 175 to 250 °C", "r²SCAN+rVV10": "125 to 250 °C", "optB88-vdW": "75 to 100 and 175 to 225 °C", "RPBE": "150 °C", "agreement": "All have one, but no temperature is in all of them.", "rev-vdW-DF2, if every adsorbate crowds every other": "100 to 225 °C", "what the precursor's own deposition leaves of each window if its carbon can also become graphite with no barrier": {"rev-vdW-DF2": "100 to 125 and 175 °C", "r²SCAN+rVV10": "125 to 200 °C", "optB88-vdW": "75 to 100 °C", "RPBE": "150 °C"}, "caveat": "Within rev-vdW-DF2's window, a long dose of the precursor by itself favours solid C. It might go on decomposing on that solid, which the model can't show, so a real window may end far lower.", "solids_within_a_cycle": "At 200 °C rev-vdW-DF2 favours solid C after Rh(CH2CHCH2)(CO)2, by 1.19 eV an atom. The model keeps such atoms on top, for another dose to remove, so a real film may be less pure, or that solid.", "self-limited growth, without the window's other conditions": {"rev-vdW-DF2": "100 to 250 °C", "r²SCAN+rVV10": "125 to 250 °C", "optB88-vdW": "75 to 225 °C", "RPBE": "75 to 200 °C"}}}